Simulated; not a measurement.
{"subject": "Diffusion of F in place of O, with one O vacancy, at charge +3, along the (011) twin boundary of HfO2 (monoclinic)", "series": ["Vacancies, alone or with a guest, diffusing along the (011) twin boundary of HfO2 (monoclinic), in which the moving element or its charge changes", "Diffusion of F in place of O, with one O vacancy, at charge +3, along grain boundaries of HfO2 (monoclinic), in which the boundary changes"], "method": "Plane-wave PAW r²SCAN, at a cutoff of 570 eV, with no spin–orbit coupling, zero-point energy, tunnelling or entropy. The periodic cell has 324 sites and one defect, 9.5 Å from its images. Its size is fixed, as are the atoms at its second boundary, 17.1 Å away on one side and 15.7 Å on the other side. The perfect crystal's cell has 240 sites, and meshes that are about as dense. A learned potential proposed the defect's forms and the hops between them, some of several atoms at once, within about 4.5 Å of the boundary. An optimiser of ours then relaxed on r²SCAN's forces the forms that might be lowest, and the forms and saddles of the lowest routes, aiming at 0.03 eV/Å, on 2 k-points and with a Gaussian smearing of 0.01 eV. Those runs had no spin. Hops in which atoms pass from site to site in a ring round the cell were left out. Each relaxed hop was traced from end to end, in steps that move no atom by more than about 0.7 Å, so a short one may have no points but its ends and its top. No frequencies were calculated. Each energy is a single point on 2 k-points, with a search for lower electronic states, extrapolated from a smearing of 0.01 eV. In the hybrids that search is the program's lighter one. The other methods are such single points on r²SCAN's deciding structures, on 2 k-points, scaled to their own volume of HfO2: HSE06 (510 eV, lengths × 1), DD-PBE0 (510 eV, lengths × 1.001) and PBEsol (510 eV, lengths × 0.9974). Lengths, charges and moments are r²SCAN's. DD-PBE0 is a dielectric-dependent hybrid, whose share of exact exchange, 0.22, is one over r²SCAN's electronic permittivity of the host. The cell's charge is fixed, on a uniform background, with no correction for its images. Levels are means over the k-points, counted from the perfect crystal's valence edge. One with little share near the defect is the host's. The cell's charge bends the bands, and so shifts them by tenths of an eV or more. A route is a chain of hops that carries F on without end, at least partly along the named direction, and its migration barrier is its highest point over that defect's lowest form. A guest and its vacancy or extra atom travel together, within about half the cell's width, so routes on which they part are left out. Of the host's atoms only O was sent from site to site, so forms and routes with antisites weren't sought, though any that turned up count. They could raise or lower the barrier. Each migration barrier counts from the lowest state in its own cell, so where the boundary binds the mover it can have a higher one than the crystal and still carry more.", "known_errors": "In random cases with a gap, a second search, twice as hard and on another potential, changed the easiest direction's value by 0.14 eV on average (10% of the mean value), and by over 0.1 eV in 2 of 12, and the other direction's by 0.05 eV on average (3% of the mean value), and by over 0.1 eV in 1 of 10. In tests, mostly of metals' grain boundaries, a new search in a cell of about twice the area changed the easiest direction's value by 0.15 eV on average (8% of the mean value), and by over 0.1 eV in 7 of 12, and the other direction's by 0.13 eV on average (6% of the mean value), and by over 0.1 eV in 3 of 11. One ordered boundary or interface at 0 K isn't a real one, which is more disordered and has many routes.", "lab_check": "This sort missed its lab check, of migration barriers in oxides. The mean error of r²SCAN was 2.69 eV for 6 measured activation energies, none in HfO₂ (75% of their size, with all of ours too low). Differences between movers in one oxide were off by 2.33 eV, or 166% of their measured size. A measured one can include the cost of forming the defect, which a migration barrier doesn't.", "clean_boundary": {"method": "r²SCAN", "crystal": "monoclinic", "disorientation_deg": 89.54, "energy_J_m2": 0.725, "excess_volume_A": -0.14, "roomiest_hole_radius_A": 2.13, "roomiest_hole_radius_in_the_bulk_A": 2.03, "repeat_in_coincidence_cells": 1, "found_by": "A search of 1,266 trials on interatomic potentials, ranked by the learned PET-MAD, varied the grains' slide, the boundary's number of atoms and its repeat, at the crystal's composition. r²SCAN relaxed the lowest candidates, and this is the lowest of those that ended soundly, or the simplest that ties with it. Another form lies within 3% of its energy.", "electron's_potential_in_the_upper_grain_over_the_lower_eV": -0.46, "parted_faces": "That work of separation is to the faces that its cut leaves. "}, "gap_of_the_perfect_crystal_eV": {"r²SCAN": 4.59, "HSE06": 5.68, "DD-PBE0": 6.15, "PBEsol": 4.0}, "doubts": ["Some of these results are doubtful; see the notes after them."], "in_the_perfect_crystal": [{"defect": "F in place of O, with one O vacancy", "searched": {"PET-MAD": {"starts": 105, "forms": 80, "paths": 368}, "r²SCAN": {"forms": 20, "paths": 5, "further_tops_looked_at": 1}}, "forms": [{"form": "A", "F": {"neighbours_A": {"Hf": [2.16, 2.18, 2.26], "O": [2.48, 2.52, 2.66]}, "next_atom_beyond_those_A": 2.72, "Voronoi_volume_A3": 13.1, "from_the_nearest_O_site_A": 0.09, "Bader_charge_e": -0.8}, "emptiest_O_site_before_it_was_emptied": {"neighbours_A": {"Hf": [2.04, 2.05, 2.14]}, "next_atom_beyond_those_A": 2.53, "Voronoi_volume_A3": 13.2}, "nearest_atom_to_that_site_now_A": 2.16, "F_to_that_A": 4.01, "levels": {"r²SCAN": {"highest_filled": {"eV": 0.0, "share_near_the_defect": 0.03}, "lowest_empty": {"eV": 4.01, "share_near_the_defect": 0.83}}, "HSE06": {"highest_filled": {"eV": 0.01, "share_near_the_defect": 0.03}, "lowest_empty": {"eV": 5.07, "share_near_the_defect": 0.84}}}, "over_the_lowest_form_eV": {"r²SCAN": 0.0}}, {"form": "B", "F": {"neighbours_A": {"Hf": [2.15, 2.18, 2.27], "O": [2.49, 2.54, 2.66]}, "next_atom_beyond_those_A": 2.74, "Voronoi_volume_A3": 13.4, "from_the_nearest_O_site_A": 0.1, "Bader_charge_e": -0.8}, "emptiest_O_site_before_it_was_emptied": {"neighbours_A": {"Hf": [2.04, 2.05, 2.14]}, "next_atom_beyond_those_A": 2.53, "Voronoi_volume_A3": 13.2}, "nearest_atom_to_that_site_now_A": 2.16, "F_to_that_A": 6.71, "levels": {"r²SCAN": {"highest_filled": {"eV": 0.0, "share_near_the_defect": 0.04}, "lowest_empty": {"eV": 3.99, "share_near_the_defect": 0.83}}, "HSE06": {"highest_filled": {"eV": 0.01, "share_near_the_defect": 0.04}, "lowest_empty": {"eV": 5.05, "share_near_the_defect": 0.83}}}, "over_the_lowest_form_eV": {"r²SCAN": 0.04}}, {"form": "C", "F": {"neighbours_A": {"Hf": [2.16, 2.19, 2.27], "O": [2.49, 2.54, 2.68]}, "next_atom_beyond_those_A": 2.73, "Voronoi_volume_A3": 13.3, "from_the_nearest_O_site_A": 0.08, "Bader_charge_e": -0.8}, "emptiest_O_site_before_it_was_emptied": {"neighbours_A": {"Hf": [2.04, 2.05, 2.14]}, "next_atom_beyond_those_A": 2.53, "Voronoi_volume_A3": 13.2}, "nearest_atom_to_that_site_now_A": 2.17, "F_to_that_A": 3.98, "levels": {"r²SCAN": {"highest_filled": {"eV": -0.01, "share_near_the_defect": 0.02}, "lowest_empty": {"eV": 3.96, "share_near_the_defect": 0.84}}}, "over_the_lowest_form_eV": {"r²SCAN": 0.05}}, {"form": "D", "F": {"neighbours_A": {"Hf": [2.16, 2.22, 2.33], "O": [2.53, 2.57, 2.6, 2.68]}, "next_atom_beyond_those_A": 2.83, "Voronoi_volume_A3": 14.5, "from_the_nearest_O_site_A": 0.24, "Bader_charge_e": -0.81}, "emptiest_O_site_before_it_was_emptied": {"neighbours_A": {"Hf": [2.04, 2.05, 2.14]}, "next_atom_beyond_those_A": 2.53, "Voronoi_volume_A3": 13.2}, "nearest_atom_to_that_site_now_A": 2.16, "F_to_that_A": 2.62, "levels": {"r²SCAN": {"highest_filled": {"eV": -0.01, "share_near_the_defect": 0.02}, "lowest_empty": {"eV": 3.92, "share_near_the_defect": 0.84}}}, "over_the_lowest_form_eV": {"r²SCAN": 0.27}}, {"form": "E", "F": {"neighbours_A": {"Hf": [2.13, 2.24, 2.36], "O": [2.47, 2.51, 2.65]}, "next_atom_beyond_those_A": 2.81, "Voronoi_volume_A3": 14.7, "from_the_nearest_O_site_A": 0.26, "Bader_charge_e": -0.81}, "emptiest_O_site_before_it_was_emptied": {"neighbours_A": {"Hf": [2.04, 2.05, 2.14]}, "next_atom_beyond_those_A": 2.53, "Voronoi_volume_A3": 13.2}, "nearest_atom_to_that_site_now_A": 2.2, "F_to_that_A": 2.61, "levels": {"r²SCAN": {"highest_filled": {"eV": -0.01, "share_near_the_defect": 0.02}, "lowest_empty": {"eV": 3.85, "share_near_the_defect": 0.87}}}, "over_the_lowest_form_eV": {"r²SCAN": 0.33}}], "main_hops": [{"hop": 1, "between_forms": ["D", "E"], "atoms_that_move_A": [["F", 2.4]], "F_at_the_top": {"neighbours_A": {"Hf": [2.02]}, "next_atom_beyond_those_A": 2.54, "Voronoi_volume_A3": 15.8, "Bader_charge_e": -0.81}, "levels": {"r²SCAN": {"highest_filled": {"eV": -0.01, "share_near_the_defect": 0.02}, "lowest_empty": {"eV": 4.37, "share_near_the_defect": 0.77}}}, "top_over_its_two_ends_eV": {"r²SCAN": [0.55, 0.5]}, "top_over_the_lowest_form_eV": {"r²SCAN": 0.83}}, {"hop": 2, "between_forms": ["one that isn't listed", "one that isn't listed"], "atoms_that_move_A": [["O", 2.48]], "O_at_the_top": {"neighbours_A": {"Hf": [2.05, 2.23]}, "next_atom_beyond_those_A": 2.55, "Voronoi_volume_A3": 15.0, "Bader_charge_e": -1.38}, "levels": {"r²SCAN": {"highest_filled": {"eV": -0.0, "share_near_the_defect": 0.05}, "lowest_empty": {"eV": 4.24, "share_near_the_defect": 0.81}}}, "top_over_the_lowest_form_eV": {"r²SCAN": 0.93}}, {"hop": 3, "between_forms": ["one that isn't listed", "D"], "atoms_that_move_A": [["O", 2.19]], "O_at_the_top": {"neighbours_A": {"Hf": [1.89, 1.93]}, "next_atom_beyond_those_A": 2.42, "Voronoi_volume_A3": 15.5, "Bader_charge_e": -1.29}, "levels": {"r²SCAN": {"highest_filled": {"eV": -0.02, "share_near_the_defect": 0.04}, "lowest_empty": {"eV": 4.71, "share_near_the_defect": 0.13}}}, "top_over_the_lowest_form_eV": {"r²SCAN": 0.95}}, {"hop": 4, "between_forms": ["A", "one that isn't listed"], "atoms_that_move_A": [["O", 2.25]], "O_at_the_top": {"neighbours_A": {"Hf": [1.9, 1.9]}, "next_atom_beyond_those_A": 2.53, "Voronoi_volume_A3": 15.7, "Bader_charge_e": -1.29}, "levels": {"r²SCAN": {"highest_filled": {"eV": -0.0, "share_near_the_defect": 0.2}, "lowest_empty": {"eV": 4.72, "share_near_the_defect": 0.15}}, "HSE06": {"highest_filled": {"eV": -0.0, "share_near_the_defect": 0.1}, "lowest_empty": {"eV": 5.83, "share_near_the_defect": 0.15}}}, "top_over_the_lowest_form_eV": {"r²SCAN": 0.97}}, {"hop": 5, "between_forms": ["A", "E"], "atoms_that_move_A": [["O", 2.42]], "O_at_the_top": {"neighbours_A": {"Hf": [2.05, 2.19]}, "next_atom_beyond_those_A": 2.65, "Voronoi_volume_A3": 15.2, "Bader_charge_e": -1.38}, "levels": {"r²SCAN": {"highest_filled": {"eV": -0.01, "share_near_the_defect": 0.04}, "lowest_empty": {"eV": 4.12, "share_near_the_defect": 0.84}}, "HSE06": {"highest_filled": {"eV": 0.0, "share_near_the_defect": 0.03}, "lowest_empty": {"eV": 5.15, "share_near_the_defect": 0.85}}}, "top_over_its_two_ends_eV": {"r²SCAN": [1.0, 0.67]}, "top_over_the_lowest_form_eV": {"r²SCAN": 1.0}}], "lowest_route_in_any_direction": {"hops_in_a_repeat": 10, "repeat_A": 5.18, "highest_hop": 5, "migration_barrier_eV": {"r²SCAN": 1.0, "HSE06": 1.03, "DD-PBE0": 1.02, "PBEsol": 0.96}}}], "at_the_boundary": [{"defect": "F in place of O, with one O vacancy", "searched": {"PET-MAD": {"starts": 292, "forms": 235, "paths": 172}, "r²SCAN": {"forms": 25, "paths": 10, "further_tops_looked_at": 5}}, "forms": [{"form": "A", "F": {"height_A": 0.46, "neighbours_A": {"Hf": [2.15, 2.4, 2.54], "O": [2.5, 2.5, 2.51, 2.57, 2.58, 2.66]}, "next_atom_beyond_those_A": 2.88, "Voronoi_volume_A3": 12.5, "from_the_nearest_O_site_A": 0.71, "Bader_charge_e": -0.82}, "emptiest_O_site_before_it_was_emptied": {"height_A": 0.91, "neighbours_A": {"Hf": [2.02, 2.22, 2.33], "O": [2.47, 2.58]}, "next_atom_beyond_those_A": 2.68, "Voronoi_volume_A3": 12.8}, "nearest_atom_to_that_site_now_A": 1.71, "F_to_that_A": 5.2, "host_atoms_well_off_their_sites": 1, "levels": {"r²SCAN": {"highest_filled": {"eV": 0.52, "share_near_the_defect": 0.0}, "lowest_empty": {"eV": 4.19, "share_near_the_defect": 0.3}}, "HSE06": {"highest_filled": {"eV": 0.55, "share_near_the_defect": 0.0}, "lowest_empty": {"eV": 5.27, "share_near_the_defect": 0.39}}}, "over_the_lowest_form_eV": {"r²SCAN": 0.0}}, {"form": "B", "F": {"height_A": 0.48, "neighbours_A": {"Hf": [2.13, 2.42, 2.56], "O": [2.5, 2.5, 2.52, 2.55, 2.58, 2.66]}, "next_atom_beyond_those_A": 3.0, "Voronoi_volume_A3": 12.6, "from_the_nearest_O_site_A": 0.7, "Bader_charge_e": -0.82}, "emptiest_O_site_before_it_was_emptied": {"height_A": 0.91, "neighbours_A": {"Hf": [2.02, 2.22, 2.33], "O": [2.47, 2.58]}, "next_atom_beyond_those_A": 2.68, "Voronoi_volume_A3": 12.8}, "nearest_atom_to_that_site_now_A": 1.76, "F_to_that_A": 5.07, "host_atoms_well_off_their_sites": 1, "levels": {"r²SCAN": {"highest_filled": {"eV": 0.51, "share_near_the_defect": 0.0}, "lowest_empty": {"eV": 4.17, "share_near_the_defect": 0.25}}, "HSE06": {"highest_filled": {"eV": 0.55, "share_near_the_defect": 0.0}, "lowest_empty": {"eV": 5.25, "share_near_the_defect": 0.29}}}, "over_the_lowest_form_eV": {"r²SCAN": 0.03}}, {"form": "C", "F": {"height_A": 4.21, "neighbours_A": {"Hf": [2.17, 2.23, 2.26]}, "next_atom_beyond_those_A": 2.49, "Voronoi_volume_A3": 13.7, "from_the_nearest_O_site_A": 0.11, "Bader_charge_e": -0.81}, "emptiest_O_site_before_it_was_emptied": {"height_A": 0.91, "neighbours_A": {"Hf": [2.02, 2.22, 2.33], "O": [2.47, 2.58]}, "next_atom_beyond_those_A": 2.68, "Voronoi_volume_A3": 12.8}, "nearest_atom_to_that_site_now_A": 1.57, "F_to_that_A": 4.13, "host_atoms_well_off_their_sites": 1, "levels": {"r²SCAN": {"highest_filled": {"eV": 0.47, "share_near_the_defect": 0.0}, "lowest_empty": {"eV": 4.16, "share_near_the_defect": 0.18}}}, "over_the_lowest_form_eV": {"r²SCAN": 0.44}}, {"form": "D", "F": {"height_A": 1.93, "neighbours_A": {"Hf": [2.16, 2.22, 2.29]}, "next_atom_beyond_those_A": 2.6, "Voronoi_volume_A3": 14.2, "from_the_nearest_O_site_A": 0.14, "Bader_charge_e": -0.81}, "emptiest_O_site_before_it_was_emptied": {"height_A": 4.15, "neighbours_A": {"Hf": [2.05, 2.05, 2.2]}, "next_atom_beyond_those_A": 2.54, "Voronoi_volume_A3": 13.0}, "nearest_atom_to_that_site_now_A": 2.27, "F_to_that_A": 2.41, "levels": {"r²SCAN": {"highest_filled": {"eV": 0.43, "share_near_the_defect": 0.0}, "lowest_empty": {"eV": 3.79, "share_near_the_defect": 0.83}}}, "over_the_lowest_form_eV": {"r²SCAN": 2.1}}], "main_hops": [{"hop": 1, "between_forms": ["one that isn't listed", "one that isn't listed"], "atoms_that_move_A": [["O", 2.73], ["O", 1.65]], "O_at_the_top": {"height_A": 1.61, "neighbours_A": {"Hf": [1.97, 2.31, 2.57], "O": [2.49, 2.64, 2.65]}, "next_atom_beyond_those_A": 2.69, "Voronoi_volume_A3": 15.0, "Bader_charge_e": -1.36}, "levels": {"r²SCAN": {"highest_filled": {"eV": 0.46, "share_near_the_defect": 0.0}, "lowest_empty": {"eV": 4.06, "share_near_the_defect": 0.75}}, "HSE06": {"highest_filled": {"eV": 0.48, "share_near_the_defect": 0.0}, "lowest_empty": {"eV": 5.06, "share_near_the_defect": 0.78}}}, "top_over_the_lowest_form_eV": {"r²SCAN": 2.51}}, {"hop": 2, "between_forms": ["C", "D"], "atoms_that_move_A": [["O", 2.68], ["F", 2.43], ["O", 0.98]], "F_at_the_top": {"height_A": 2.69, "neighbours_A": {"Hf": [2.02, 2.03]}, "next_atom_beyond_those_A": 2.48, "Voronoi_volume_A3": 14.7, "Bader_charge_e": -0.79}, "levels": {"r²SCAN": {"highest_filled": {"eV": 0.43, "share_near_the_defect": 0.0}, "lowest_empty": {"eV": 4.24, "share_near_the_defect": 0.27}}, "HSE06": {"highest_filled": {"eV": 0.46, "share_near_the_defect": 0.0}, "lowest_empty": {"eV": 5.34, "share_near_the_defect": 0.28}}}, "top_over_its_two_ends_eV": {"r²SCAN": [2.08, 0.42]}, "top_over_the_lowest_form_eV": {"r²SCAN": 2.52}}], "lowest_route_along_[100]": {"hops_in_a_repeat": 10, "repeat_A": {"[100]": 0.87, "normal to [100]": 7.36}, "highest_hop": 2, "migration_barrier_eV": {"r²SCAN": 2.52, "HSE06": 2.65, "DD-PBE0": 2.63, "PBEsol": 2.31}}, "lowest_route_along_the_normal_to_[100]": {"hops_in_a_repeat": 10, "repeat_A": {"[100]": 0.87, "normal to [100]": 7.36}, "highest_hop": 2, "migration_barrier_eV": {"r²SCAN": 2.52, "HSE06": 2.65, "DD-PBE0": 2.63, "PBEsol": 2.31}}}], "result": {"in the perfect crystal": {"migration_barrier_eV": {"r²SCAN": 1.0, "HSE06": 1.03, "DD-PBE0": 1.02, "PBEsol": 0.96}}, "along [100]": {"migration_barrier_eV": {"r²SCAN": 2.52, "HSE06": 2.65, "DD-PBE0": 2.63, "PBEsol": 2.31}}, "along the normal to [100]": {"migration_barrier_eV": {"r²SCAN": 2.52, "HSE06": 2.65, "DD-PBE0": 2.63, "PBEsol": 2.31}}, "easiest_direction_less_the_perfect_crystal_eV": {"r²SCAN": 1.52, "HSE06": 1.62, "DD-PBE0": 1.6, "PBEsol": 1.36}, "agreement": "The methods agree on the sign. In r²SCAN, HSE06, DD-PBE0 and PBEsol the migration barrier is higher along the boundary. They span 0.26 eV, or 16% of the largest. A charged cell gives no segregation energy, so this doesn't say whether the boundary carries more or less than the crystal. A barrier can be higher only because the defect is bound.", "log10_rates": {"about": "The common logarithm of (kT/h) exp(−E/kT), per second, with that migration barrier as E. The prefactor is assumed, and entropies and correlation are left out, so it may be off by a few powers of ten. It's for a defect that is already there.", "at_400_C": {"easiest direction": {"r²SCAN": -5.7, "HSE06": -6.7, "DD-PBE0": -6.5, "PBEsol": -4.1, "spread": 2.6}, "perfect crystal": {"r²SCAN": 5.7, "HSE06": 5.4, "DD-PBE0": 5.5, "PBEsol": 6.0, "spread": 0.6}}, "at_1000_C": {"easiest direction": {"r²SCAN": 3.4, "HSE06": 2.9, "DD-PBE0": 3.0, "PBEsol": 4.3, "spread": 1.4}, "perfect crystal": {"r²SCAN": 9.5, "HSE06": 9.3, "DD-PBE0": 9.4, "PBEsol": 9.6, "spread": 0.3}}}}, "structures": {"of": "F in place of O, with one O vacancy, at the boundary, relaxed in r²SCAN", "cell_A": [[9.3556, -7.3571, 0.0], [5.9847, 7.3571, 0.0], [-0.0218, 0.1695, 32.8333]], "boundary_at_z_A": 16.42, "symbols": "Hf Hf Hf Hf Hf Hf Hf Hf Hf Hf Hf Hf O O O O O O O O O O O O O O O O O O O O O O O O O O O Hf Hf Hf Hf Hf Hf Hf Hf Hf Hf Hf Hf Hf Hf Hf Hf Hf Hf Hf Hf Hf Hf Hf Hf Hf Hf Hf Hf Hf Hf Hf Hf Hf Hf Hf Hf Hf Hf Hf Hf Hf Hf Hf Hf Hf Hf Hf Hf Hf Hf Hf Hf Hf Hf Hf Hf Hf Hf Hf Hf Hf Hf Hf Hf Hf Hf Hf Hf Hf Hf Hf Hf Hf Hf Hf Hf Hf Hf Hf Hf Hf Hf Hf Hf Hf Hf Hf Hf Hf Hf Hf Hf Hf Hf Hf Hf O O O O O O O O O O O O O O O O O O O O O O O O O O O O O O O O O O O O O O O O O O O O O O O O O O O O O O O O O O O O O O O O O O O O O O O O O O O O O O O O O O O O O O O O O O O O O O O O O O O O O O O O O O O O O O O O O O O O O O O O O O O O O O O O O O O O O O O O O O O O O O O O O O O O O O O O O O O O O O O O O O O O O O O O O O O O O O O O O O O O O O O O O O O F", "lowest_form_A": [[5.15, 6.66, 30.52], [4.84, 2.72, 30.76], [2.14, 1.22, 32.44], [2.81, 4.78, 32.51], [10.27, 6.66, 30.52], [9.95, 2.72, 30.76], [7.25, 1.22, 32.44], [7.92, 4.78, 32.51], [15.38, 6.66, 30.52], [15.07, 2.72, 30.76], [12.37, 1.22, 32.44], [13.04, 4.78, 32.51], [0.29, 0.62, 0.23], [1.7, 5.39, 1.12], [0.68, 0.89, 30.3], [4.06, 4.68, 30.62], [3.3, 1.21, 30.68], [1.67, 5.6, 31.04], [1.12, 3.09, 32.28], [4.02, 6.58, 32.41], [3.61, 2.86, 32.51], [5.4, 0.62, 0.23], [6.82, 5.39, 1.12], [5.79, 0.89, 30.3], [9.18, 4.68, 30.62], [8.42, 1.21, 30.68], [6.78, 5.6, 31.04], [6.23, 3.09, 32.28], [9.13, 6.58, 32.41], [8.73, 2.86, 32.51], [10.51, 0.62, 0.23], [11.93, 5.39, 1.12], [10.91, 0.89, 30.3], [14.29, 4.68, 30.62], [13.53, 1.21, 30.68], [11.9, 5.6, 31.04], [11.35, 3.09, 32.28], [14.25, 6.58, 32.41], [13.84, 2.86, 32.51], [4.78, 2.35, 1.47], [5.2, 6.49, 1.65], [2.54, 4.57, 2.96], [2.07, 1.17, 3.34], [4.78, 6.12, 5.05], [4.32, 2.76, 5.41], [1.68, 0.93, 6.65], [2.12, 4.91, 6.92], [3.9, 2.45, 8.78], [4.33, 6.43, 9.07], [1.68, 4.6, 10.29], [1.25, 1.21, 10.59], [3.9, 6.12, 12.45], [3.5, 2.74, 12.73], [0.86, 0.89, 13.97], [1.22, 4.83, 14.24], [2.99, 2.5, 16.06], [3.7, 6.24, 16.18], [1.13, 4.77, 17.88], [0.76, 0.87, 18.15], [3.43, 2.7, 19.42], [3.82, 6.11, 19.71], [1.19, 1.23, 21.55], [1.62, 4.61, 21.85], [4.29, 6.49, 23.08], [3.86, 2.52, 23.39], [2.08, 5.0, 25.22], [1.63, 1.02, 25.52], [4.32, 2.9, 26.76], [4.76, 6.29, 27.08], [2.12, 1.43, 28.86], [2.51, 4.84, 29.18], [9.89, 2.35, 1.47], [10.31, 6.49, 1.65], [7.65, 4.57, 2.96], [7.18, 1.17, 3.35], [9.89, 6.12, 5.05], [9.43, 2.76, 5.41], [6.79, 0.92, 6.66], [7.22, 4.91, 6.92], [9.0, 2.44, 8.77], [9.46, 6.42, 9.05], [6.8, 4.59, 10.29], [6.35, 1.2, 10.65], [9.07, 6.13, 12.36], [8.58, 2.73, 12.74], [5.89, 0.81, 14.08], [6.41, 4.84, 14.25], [8.28, 2.66, 16.06], [8.98, 6.23, 16.16], [6.3, 4.82, 17.84], [5.89, 0.88, 18.08], [8.52, 2.69, 19.43], [8.94, 6.1, 19.74], [6.3, 1.23, 21.54], [6.74, 4.61, 21.85], [9.42, 6.49, 23.08], [8.97, 2.51, 23.4], [7.19, 5.0, 25.22], [6.75, 1.01, 25.52], [9.43, 2.9, 26.76], [9.87, 6.29, 27.08], [7.24, 1.43, 28.86], [7.63, 4.84, 29.18], [15.01, 2.35, 1.47], [15.42, 6.49, 1.65], [12.77, 4.57, 2.96], [12.29, 1.17, 3.34], [15.01, 6.12, 5.04], [14.55, 2.77, 5.41], [11.9, 0.92, 6.65], [12.34, 4.91, 6.91], [14.12, 2.44, 8.77], [14.55, 6.43, 9.07], [11.91, 4.57, 10.3], [11.46, 1.2, 10.61], [14.1, 6.11, 12.4], [13.66, 2.71, 12.76], [11.02, 0.87, 14.04], [11.43, 4.96, 14.32], [13.31, 2.6, 16.06], [13.99, 6.32, 16.2], [11.37, 4.78, 17.85], [10.95, 0.85, 18.09], [13.62, 2.68, 19.42], [14.04, 6.1, 19.76], [11.4, 1.22, 21.54], [11.84, 4.6, 21.85], [14.52, 6.49, 23.08], [14.09, 2.51, 23.39], [12.3, 5.0, 25.22], [11.86, 1.01, 25.52], [14.54, 2.9, 26.76], [14.98, 6.29, 27.08], [12.35, 1.43, 28.86], [12.74, 4.84, 29.18], [3.03, 0.95, 1.43], [4.08, 4.46, 1.46], [1.4, 2.93, 2.32], [0.2, 0.63, 2.7], [3.58, 6.5, 3.21], [3.68, 2.72, 3.38], [0.77, 5.46, 3.48], [1.0, 1.93, 4.92], [3.18, 4.64, 5.01], [3.24, 0.8, 5.17], [1.4, 6.71, 5.99], [5.47, 4.36, 6.03], [2.77, 2.88, 6.93], [3.68, 6.4, 7.07], [5.05, 1.83, 7.25], [0.96, 5.5, 8.53], [2.33, 0.98, 8.7], [3.27, 4.5, 8.87], [0.5, 3.02, 9.78], [4.61, 0.64, 9.75], [2.78, 6.54, 10.61], [2.82, 2.72, 10.76], [5.13, 5.61, 10.96], [5.23, 1.8, 12.28], [2.34, 4.64, 12.39], [2.43, 0.81, 12.52], [5.49, 6.69, 13.81], [4.65, 4.33, 13.35], [1.88, 2.82, 14.22], [2.78, 6.34, 14.4], [4.26, 1.93, 14.65], [5.2, 4.95, 16.05], [1.76, 0.86, 16.12], [2.54, 4.51, 16.13], [4.28, 1.96, 17.48], [2.58, 6.3, 17.86], [1.84, 2.78, 17.97], [5.21, 6.69, 18.08], [4.61, 4.3, 18.88], [2.33, 0.8, 19.62], [2.28, 4.65, 19.8], [5.05, 1.54, 19.89], [5.12, 5.75, 21.18], [2.76, 2.7, 21.4], [2.74, 6.56, 21.58], [0.37, 3.06, 22.21], [4.65, 0.69, 22.61], [3.2, 4.54, 23.28], [2.29, 1.06, 23.46], [0.83, 5.39, 23.64], [5.12, 2.12, 24.91], [3.64, 6.47, 25.08], [2.75, 2.98, 25.28], [1.27, 6.83, 25.94], [5.56, 4.46, 26.34], [3.21, 0.95, 26.96], [3.18, 4.84, 27.15], [0.82, 1.76, 27.32], [0.89, 6.01, 28.65], [3.68, 2.87, 28.75], [3.63, 6.73, 28.96], [1.29, 3.27, 29.52], [8.14, 0.95, 1.43], [9.2, 4.46, 1.46], [6.51, 2.93, 2.32], [5.31, 0.63, 2.7], [8.7, 6.5, 3.21], [8.79, 2.72, 3.38], [5.88, 5.46, 3.48], [6.1, 1.92, 4.93], [8.29, 4.63, 5.01], [8.36, 0.8, 5.16], [6.51, 6.72, 6.01], [10.58, 4.36, 6.03], [7.87, 2.86, 6.92], [8.79, 6.4, 7.06], [10.15, 1.83, 7.23], [6.06, 5.48, 8.54], [7.43, 0.97, 8.72], [8.36, 4.49, 8.83], [5.61, 3.02, 9.8], [9.73, 0.64, 9.7], [7.89, 6.54, 10.58], [7.94, 2.71, 10.75], [10.13, 5.41, 10.82], [10.31, 1.75, 12.26], [7.43, 4.64, 12.38], [7.53, 0.81, 12.55], [10.91, 6.66, 13.08], [9.72, 4.38, 13.4], [7.02, 2.82, 14.27], [8.01, 6.39, 14.34], [9.42, 1.99, 14.6], [10.82, 6.74, 15.52], [7.59, 4.59, 16.09], [7.07, 0.93, 16.16], [10.09, 4.43, 16.21], [9.37, 1.98, 17.58], [7.75, 6.34, 17.89], [6.96, 2.83, 17.94], [10.35, 6.63, 18.21], [9.74, 4.26, 19.01], [7.42, 0.79, 19.61], [7.37, 4.66, 19.8], [10.16, 1.51, 19.92], [10.25, 5.75, 21.22], [7.86, 2.7, 21.41], [7.85, 6.56, 21.6], [5.48, 3.07, 22.2], [9.76, 0.68, 22.62], [8.31, 4.54, 23.28], [7.4, 1.06, 23.46], [5.94, 5.39, 23.62], [10.23, 2.12, 24.91], [8.75, 6.47, 25.08], [7.86, 2.98, 25.28], [6.38, 6.83, 25.93], [10.67, 4.46, 26.34], [8.32, 0.95, 26.96], [8.29, 4.84, 27.14], [5.94, 1.76, 27.32], [6.0, 6.01, 28.65], [8.79, 2.87, 28.75], [8.74, 6.73, 28.96], [6.41, 3.27, 29.52], [13.26, 0.95, 1.43], [14.31, 4.46, 1.46], [11.62, 2.93, 2.32], [10.43, 0.63, 2.7], [13.81, 6.5, 3.21], [13.9, 2.72, 3.37], [11.0, 5.46, 3.48], [11.22, 1.93, 4.92], [13.41, 4.64, 5.01], [13.47, 0.8, 5.16], [11.63, 6.71, 5.99], [15.7, 4.36, 6.03], [12.99, 2.87, 6.93], [13.91, 6.4, 7.06], [15.28, 1.86, 7.23], [11.21, 5.51, 8.52], [12.55, 0.96, 8.71], [13.49, 4.48, 8.86], [10.76, 2.99, 9.73], [14.87, 0.65, 9.66], [12.98, 6.52, 10.59], [13.05, 2.68, 10.77], [15.31, 5.55, 10.89], [15.37, 1.64, 12.24], [12.55, 4.6, 12.4], [12.62, 0.79, 12.6], [15.83, 6.64, 13.46], [14.88, 4.27, 13.3], [12.13, 2.85, 14.28], [13.17, 6.35, 14.36], [14.57, 1.93, 14.69], [15.37, 4.79, 16.08], [12.72, 4.59, 16.14], [12.22, 0.89, 16.15], [14.55, 2.02, 17.52], [12.84, 6.33, 17.9], [12.07, 2.78, 17.95], [15.48, 6.61, 18.32], [14.84, 4.25, 18.98], [12.53, 0.77, 19.58], [12.48, 4.63, 19.8], [15.24, 1.47, 19.94], [15.34, 5.73, 21.23], [12.97, 2.68, 21.4], [12.96, 6.56, 21.6], [10.59, 3.06, 22.22], [14.89, 0.68, 22.63], [13.42, 4.53, 23.27], [12.52, 1.05, 23.46], [11.06, 5.39, 23.64], [15.34, 2.13, 24.91], [13.86, 6.46, 25.08], [12.98, 2.97, 25.28], [11.5, 6.83, 25.93], [15.79, 4.46, 26.34], [13.44, 0.95, 26.96], [13.4, 4.84, 27.15], [11.05, 1.76, 27.32], [11.11, 6.01, 28.65], [13.91, 2.87, 28.75], [13.85, 6.73, 28.96], [11.52, 3.27, 29.52], [0.55, 7.3, 15.95]], "top_of_the_easiest_route_A": [[5.15, 6.66, 30.52], [4.84, 2.72, 30.76], [2.14, 1.22, 32.44], [2.81, 4.78, 32.51], [10.27, 6.66, 30.52], [9.95, 2.72, 30.76], [7.25, 1.22, 32.44], [7.92, 4.78, 32.51], [15.38, 6.66, 30.52], [15.07, 2.72, 30.76], [12.37, 1.22, 32.44], [13.04, 4.78, 32.51], [0.29, 0.62, 0.23], [1.7, 5.39, 1.12], [0.68, 0.89, 30.3], [4.06, 4.68, 30.62], [3.3, 1.21, 30.68], [1.67, 5.6, 31.04], [1.12, 3.09, 32.28], [4.02, 6.58, 32.41], [3.61, 2.86, 32.51], [5.4, 0.62, 0.23], [6.82, 5.39, 1.12], [5.79, 0.89, 30.3], [9.18, 4.68, 30.62], [8.42, 1.21, 30.68], [6.78, 5.6, 31.04], [6.23, 3.09, 32.28], [9.13, 6.58, 32.41], [8.73, 2.86, 32.51], [10.51, 0.62, 0.23], [11.93, 5.39, 1.12], [10.91, 0.89, 30.3], [14.29, 4.68, 30.62], [13.53, 1.21, 30.68], [11.9, 5.6, 31.04], [11.35, 3.09, 32.28], [14.25, 6.58, 32.41], [13.84, 2.86, 32.51], [4.78, 2.35, 1.46], [5.2, 6.49, 1.64], [2.54, 4.56, 2.95], [2.06, 1.16, 3.34], [4.78, 6.11, 5.04], [4.31, 2.76, 5.42], [1.67, 0.91, 6.66], [2.12, 4.89, 6.89], [3.88, 2.45, 8.81], [4.32, 6.41, 9.05], [1.63, 4.6, 10.26], [1.2, 1.19, 10.63], [3.91, 6.17, 12.37], [3.18, 2.94, 12.68], [0.78, 0.81, 14.07], [1.15, 5.05, 14.37], [3.08, 2.73, 16.2], [3.82, 6.3, 16.16], [1.16, 4.83, 17.9], [0.76, 0.86, 18.12], [3.45, 2.73, 19.48], [3.84, 6.12, 19.74], [1.19, 1.24, 21.55], [1.61, 4.63, 21.86], [4.3, 6.5, 23.08], [3.86, 2.52, 23.4], [2.08, 5.01, 25.22], [1.63, 1.02, 25.52], [4.32, 2.91, 26.75], [4.76, 6.3, 27.08], [2.12, 1.43, 28.86], [2.51, 4.84, 29.18], [9.89, 2.35, 1.46], [10.31, 6.49, 1.64], [7.65, 4.57, 2.96], [7.18, 1.16, 3.34], [9.88, 6.11, 5.05], [9.43, 2.75, 5.4], [6.78, 0.92, 6.62], [7.23, 4.9, 6.92], [9.04, 2.47, 8.77], [9.44, 6.42, 9.09], [6.8, 4.6, 10.34], [6.46, 1.16, 10.48], [9.04, 6.15, 12.45], [8.54, 2.76, 12.78], [6.08, 0.74, 14.39], [6.28, 4.97, 14.34], [8.21, 2.67, 16.08], [8.99, 6.5, 16.18], [6.27, 4.81, 17.8], [5.82, 0.86, 18.04], [8.52, 2.69, 19.4], [8.93, 6.11, 19.73], [6.3, 1.24, 21.52], [6.73, 4.62, 21.84], [9.41, 6.5, 23.08], [8.97, 2.52, 23.39], [7.19, 5.01, 25.22], [6.75, 1.02, 25.52], [9.43, 2.91, 26.75], [9.87, 6.3, 27.08], [7.24, 1.43, 28.86], [7.63, 4.84, 29.17], [15.01, 2.35, 1.46], [15.42, 6.49, 1.64], [12.76, 4.56, 2.96], [12.29, 1.16, 3.34], [15.01, 6.11, 5.04], [14.54, 2.75, 5.41], [11.9, 0.91, 6.65], [12.34, 4.9, 6.91], [14.1, 2.43, 8.77], [14.57, 6.4, 9.03], [11.92, 4.58, 10.29], [11.44, 1.22, 10.65], [14.13, 6.14, 12.38], [13.71, 2.75, 12.74], [11.0, 0.85, 14.07], [11.48, 4.82, 14.25], [13.4, 2.66, 16.07], [14.14, 6.22, 16.26], [11.38, 4.79, 17.85], [11.03, 0.9, 18.08], [13.65, 2.7, 19.44], [14.02, 6.12, 19.74], [11.41, 1.24, 21.53], [11.84, 4.62, 21.85], [14.52, 6.51, 23.08], [14.08, 2.52, 23.4], [12.3, 5.01, 25.22], [11.86, 1.02, 25.52], [14.55, 2.91, 26.76], [14.98, 6.3, 27.08], [12.35, 1.43, 28.86], [12.74, 4.84, 29.17], [3.03, 0.95, 1.44], [4.08, 4.46, 1.46], [1.4, 2.93, 2.32], [0.2, 0.62, 2.7], [3.58, 6.49, 3.21], [3.68, 2.71, 3.38], [0.77, 5.45, 3.48], [1.0, 1.92, 4.93], [3.18, 4.62, 5.01], [3.25, 0.79, 5.17], [1.4, 6.7, 5.98], [5.47, 4.34, 6.02], [2.76, 2.85, 6.93], [3.68, 6.38, 7.04], [5.07, 1.84, 7.3], [0.97, 5.52, 8.5], [2.35, 0.96, 8.73], [3.25, 4.48, 8.82], [0.51, 2.99, 9.7], [4.59, 0.66, 9.89], [2.74, 6.54, 10.57], [2.77, 2.76, 10.72], [5.01, 5.47, 10.83], [2.2, 4.7, 12.37], [2.42, 0.86, 12.53], [5.77, 6.69, 13.08], [4.58, 4.34, 13.31], [2.01, 2.9, 14.33], [2.95, 6.36, 14.32], [4.64, 0.4, 15.85], [5.7, 6.71, 15.53], [2.41, 4.65, 16.16], [1.86, 1.02, 16.15], [4.92, 4.39, 16.15], [4.28, 2.11, 17.64], [2.63, 6.36, 17.92], [1.9, 2.85, 17.94], [5.25, 6.64, 18.22], [4.65, 4.31, 19.01], [2.32, 0.82, 19.62], [2.27, 4.66, 19.82], [5.05, 1.5, 19.92], [5.13, 5.78, 21.23], [2.75, 2.71, 21.45], [2.74, 6.58, 21.6], [0.36, 3.08, 22.22], [4.66, 0.7, 22.62], [3.2, 4.56, 23.29], [2.3, 1.06, 23.47], [0.83, 5.41, 23.64], [5.12, 2.13, 24.92], [3.64, 6.48, 25.09], [2.75, 2.98, 25.28], [1.27, 6.84, 25.94], [5.56, 4.46, 26.34], [3.21, 0.95, 26.96], [3.18, 4.84, 27.15], [0.82, 1.77, 27.33], [0.88, 6.01, 28.66], [3.68, 2.88, 28.75], [3.63, 6.73, 28.96], [1.3, 3.27, 29.52], [8.14, 0.95, 1.44], [9.2, 4.46, 1.46], [6.5, 2.93, 2.33], [5.31, 0.62, 2.7], [8.69, 6.49, 3.21], [8.79, 2.71, 3.38], [5.88, 5.46, 3.48], [6.09, 1.91, 4.93], [8.29, 4.63, 5.01], [8.35, 0.8, 5.15], [6.51, 6.7, 6.0], [10.57, 4.35, 6.05], [7.88, 2.86, 6.94], [8.79, 6.4, 7.08], [10.15, 1.8, 7.23], [6.07, 5.46, 8.53], [7.42, 0.97, 8.7], [8.38, 4.5, 8.86], [5.56, 2.98, 9.97], [9.69, 0.64, 9.74], [7.87, 6.52, 10.62], [7.96, 2.71, 10.74], [10.18, 5.49, 10.9], [10.28, 1.83, 12.25], [7.43, 4.61, 12.43], [7.22, 0.88, 12.5], [9.74, 4.33, 13.37], [6.93, 2.79, 14.34], [8.07, 6.41, 14.36], [9.38, 1.96, 14.62], [10.84, 6.65, 13.43], [7.58, 4.62, 16.1], [7.19, 0.87, 16.21], [10.24, 4.9, 16.06], [9.48, 2.05, 17.48], [7.76, 6.37, 17.86], [6.98, 2.81, 17.92], [10.36, 6.65, 18.26], [9.72, 4.28, 18.94], [7.42, 0.8, 19.57], [7.36, 4.67, 19.77], [10.15, 1.5, 19.89], [10.23, 5.74, 21.22], [7.86, 2.7, 21.39], [7.85, 6.57, 21.6], [5.48, 3.08, 22.2], [9.77, 0.7, 22.62], [8.31, 4.55, 23.27], [7.41, 1.07, 23.46], [5.94, 5.4, 23.64], [10.23, 2.13, 24.91], [8.75, 6.47, 25.08], [7.86, 2.98, 25.28], [6.39, 6.83, 25.94], [10.67, 4.46, 26.34], [8.32, 0.96, 26.96], [8.29, 4.84, 27.15], [5.94, 1.77, 27.33], [6.0, 6.01, 28.66], [8.79, 2.88, 28.75], [8.74, 6.73, 28.96], [6.41, 3.27, 29.52], [13.26, 0.95, 1.44], [14.31, 4.46, 1.46], [11.62, 2.93, 2.32], [10.42, 0.62, 2.7], [13.81, 6.49, 3.21], [13.9, 2.71, 3.38], [10.99, 5.45, 3.49], [11.22, 1.93, 4.92], [13.4, 4.63, 5.01], [13.47, 0.79, 5.16], [11.62, 6.71, 6.0], [15.69, 4.35, 6.03], [12.98, 2.85, 6.92], [13.9, 6.41, 7.05], [15.26, 1.8, 7.24], [11.2, 5.55, 8.53], [12.53, 0.95, 8.7], [13.48, 4.48, 8.81], [10.76, 3.01, 9.71], [14.82, 0.62, 9.74], [13.01, 6.51, 10.55], [13.05, 2.71, 10.74], [15.22, 5.43, 10.83], [15.49, 1.89, 12.27], [12.56, 4.63, 12.37], [12.63, 0.84, 12.53], [15.94, 6.73, 13.09], [14.82, 4.4, 13.41], [12.13, 2.82, 14.25], [13.2, 6.36, 14.4], [14.53, 1.94, 14.61], [15.96, 6.78, 15.52], [12.68, 4.59, 16.09], [12.2, 0.92, 16.15], [15.22, 4.44, 16.22], [14.52, 1.96, 17.55], [12.82, 6.31, 17.89], [12.11, 2.82, 17.95], [15.42, 6.65, 18.16], [14.86, 4.28, 19.01], [12.56, 0.82, 19.61], [12.48, 4.66, 19.81], [15.28, 1.52, 19.93], [15.35, 5.77, 21.21], [12.98, 2.71, 21.42], [12.96, 6.58, 21.59], [10.59, 3.07, 22.2], [14.89, 0.7, 22.64], [13.42, 4.56, 23.28], [12.52, 1.07, 23.46], [11.05, 5.4, 23.64], [15.34, 2.13, 24.92], [13.86, 6.48, 25.08], [12.98, 2.98, 25.28], [11.5, 6.84, 25.94], [15.79, 4.46, 26.34], [13.44, 0.96, 26.96], [13.4, 4.84, 27.15], [11.05, 1.77, 27.32], [11.11, 6.01, 28.65], [13.91, 2.88, 28.75], [13.85, 6.73, 28.96], [11.52, 3.27, 29.52], [4.55, 1.9, 13.73]]}, "notes_on_the_results": {"doubts": ["For F in place of O, with one O vacancy, at the boundary: the two grains differ in potential, which draws its charge to one side, and which a real boundary's space charge would partly screen."]}, "run_times": ["search for forms and paths on the learned potential PET-MAD (323 atoms): 11,014 s on 16 vCPUs (Intel Xeon).", "r²SCAN relaxations of forms, paths and saddles in the DFT code, 36 runs (323 atoms): 31 to 178 s each on one H100.", "search for forms and paths on the learned potential PET-MAD, 11 runs (239 to 323 atoms): 5 to 7,317 s each on 8 vCPUs (AMD EPYC, Intel Xeon).", "r²SCAN single point, with a search for lower electronic states, in the DFT code, 6 runs (323 atoms): 49 to 54 s each on one H100.", "HSE06 stresses of the perfect crystal, for its lattice, in the DFT code (12 atoms): 42 s on 16 vCPUs (AMD EPYC).", "HSE06 single point, with a search for lower electronic states, in the DFT code, 8 runs (239 to 323 atoms): 80 to 161 s each on one H100.", "r²SCAN electronic permittivity of the perfect crystal (12 atoms): 29 s on 16 vCPUs (AMD EPYC).", "DD-PBE0 stresses of the perfect crystal, for its lattice, in the DFT code (12 atoms): 34 s on 16 vCPUs (AMD EPYC).", "DD-PBE0 single point, with a search for lower electronic states, in the DFT code, 8 runs (239 to 323 atoms): 92 to 178 s each on one H100.", "PBEsol stresses of the perfect crystal, for its lattice, in the DFT code (12 atoms): 10 s on 16 vCPUs (AMD EPYC).", "PBEsol single point, with a search for lower electronic states, in the DFT code, 8 runs (239 to 323 atoms): 16 to 31 s each on one H100.", "r²SCAN single point, with a search for lower electronic states, in the DFT code, 12 runs (239 to 324 atoms): 547 to 1,856 s each on 32 vCPUs (AMD EPYC 9755, Intel Xeon 6975P-C).", "HSE06 single point, with a search for lower electronic states, in the DFT code, 2 runs (240 to 324 atoms): 86 to 144 s each on one H200.", "DD-PBE0 single point, with a search for lower electronic states, in the DFT code, 2 runs (240 to 324 atoms): 99 to 169 s each on one H200.", "PBEsol single point, with a search for lower electronic states, in the DFT code, 2 runs (240 to 324 atoms): 21 to 27 s each on one H200.", "r²SCAN band edges of the perfect crystal (12 atoms): 4 s on 16 vCPUs (AMD EPYC).", "HSE06 band edges of the perfect crystal (12 atoms): 14 s on 16 vCPUs (AMD EPYC).", "DD-PBE0 band edges of the perfect crystal (12 atoms): 16 s on 16 vCPUs (AMD EPYC).", "PBEsol band edges of the perfect crystal (12 atoms): 4 s on 16 vCPUs (AMD EPYC).", "r²SCAN relaxations of forms, paths and saddles in the DFT code, 30 runs (239 atoms): 131 to 2,693 s each on 16 vCPUs (AMD EPYC 9755, Intel Xeon 6975P-C, Intel Xeon Platinum 8375C, Intel Xeon Platinum 8488C)."]}